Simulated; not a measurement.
{"formula": "Sc2FeNiGa4", "space_group": "Amm2", "property": "plasma frequency and Fermi velocity", "method": {"name": "r²SCAN", "program": "The DFT code and BoltzTraP2 26.3.1", "known_error": "In our tests on 28 metals, its plasma frequencies missed the measured ones by 13% in the median and were mostly too high, most of all in the magnets Fe and FeSn, at 1.7 and 2.6 times the measured."}, "notes": ["BoltzTraP2 interpolated the bands from 285 irreducible k-points. The sums over the Fermi surface are at 300 K, without spin–orbit coupling. The plasma frequency is Drude's, unscreened. All electrons are taken to have one mean free path λ, which isn't calculated. Correlations that make electrons heavier are left out.", "These are the figures of the magnetic order that is given, and can change much with that order.", "The remaining notes are on the crystal's structure and ground state.", "r²SCAN puts the magnetic metals Cr, Fe and Co too low in energy beside many of their compounds, so one that has been made can seem unstable, most of all where that element is among its competing phases.", "r²SCAN can give a metal moments that are too large, or that the real one lacks, and can choose the wrong order."], "caution": "The crystal's structure or ground state is in some doubt; see the notes after the results.", "values": {"plasma_frequency_eV": 3.41, "rms_fermi_velocity_1e5_m_per_s": 3.98, "resistivity_times_mean_free_path_1e-16_ohm_m2": 18.8, "lowest_plasma_frequency_eV": 2.86, "highest_plasma_frequency_eV": 3.81, "resistivity_times_mean_free_path_along_best_axis_1e-16_ohm_m2": 16.1, "resistivity_times_mean_free_path_along_worst_axis_1e-16_ohm_m2": 23.3, "spin_polarisation_of_current_percent": 38}, "structure": {"cell": {"a": 6.418, "b": 4.03, "c": 9.706}, "sites": [["Sc", "2a", 0, 0, 0], ["Sc", "2b", 0.5, 0, 0.1545], ["Fe", "2a", 0, 0, 0.2877], ["Ni", "2b", 0.5, 0, 0.8727], ["Ga", "4c", 0.2039, 0, 0.7139], ["Ga", "4c", 0.3039, 0, 0.4453]], "relaxed_in": "r²SCAN", "starting_structure": "a calculated one from the Open Quantum Materials Database"}, "ground_state": {"method": "r²SCAN", "program": "dft", "energy_above_hull_meV_per_atom": 82, "magnetic_order": "ferromagnetic", "kind_of_order_is_decided_in_this_method": false}, "notes_on_the_results": {"notes": ["The plasma frequency is 3.81 eV along b, 3.50 along c and 2.86 along a, with a root mean square of 3.41.", "The resistivity times λ is 16.1 × 10⁻¹⁶ Ω m² along b, 18.4 along c and 23.3 along a, with a harmonic mean of 18.8.", "The mean plasma frequency is 2.83 eV for the majority spin and 1.90 eV for the minority spin, which add in squares. In these sums the two spins have 0.17 and 0.27 states per eV and atom, with root-mean-square velocities of 5.38 and 2.80 × 10⁵ m/s. With one relaxation time, the current's spin polarisation is 38%, in favour of the majority spin.", "The remaining notes are on the crystal's structure and ground state.", "The magnetic order is undecided, since the lowest states are too close to rank with confidence."]}, "run_times": {"this_property": ["r²SCAN single point with band energies, 3 runs (8 atoms, 1,152 k-points, spin-polarised): from 35 s (bands at 108 k-points) to 51 s (bands at 320 k-points) on 16 vCPUs, summing to 2.2 min.", "BoltzTraP2, band interpolation and Boltzmann transport, 2 runs (8 atoms, 11 bands): 9 s (285 irreducible k-points) and 11 s (108 irreducible k-points) on 4 vCPUs (AMD EPYC).", "Together these used 37 vCPU-minutes."]}}